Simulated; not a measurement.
{"title": "Selective deposition: a molecule's loss from a full layer of EtOH [ethanol] on bare W(110), by H₂ [hydrogen]", "notation": "A star marks what is bound to the surface. Where an atom or a bond is called the face's, it may be the layer's.", "scope": "Only a few sorts of loss were searched, and “the by-product” is whatever leaves the layer. The co-reactant has to react within the layer. Any that splits elsewhere on the metal and diffuses in is left out. No other isomer of what leaves was searched.", "series": [{"series": "Selective deposition: a molecule's loss from a layer of EtOH [ethanol] on each surface, by H₂ [hydrogen]", "what_changes": "the surface"}, {"series": "Selective deposition: a molecule's loss from a layer of each inhibitor on bare W(110), by H₂ [hydrogen]", "what_changes": "the inhibitor"}, {"series": "Selective deposition: a molecule's loss from a layer of EtOH [ethanol] on bare W(110), by each co-reactant", "what_changes": "the co-reactant"}], "method": {"slab": "The slab was cut from the bulk crystal, with 4 atomic layers. The lowest 2 are held at the bulk's places. Its pattern was then repeated in a wider cell. It carries a layer of C₂H₅O from EtOH, held by O–W bonds (EtOH → C₂H₅O* + ½ H₂), with 10 in the cell, or 6.7 per nm². Learned potentials proposed that packing, and it's full by our own criterion. For each sort of loss up to three molecules were tried, from the half that the potential finds better held (or the nearest pairs, for a disulfide), and the easiest is given. A weaker one may go sooner, and the last ones later. For this record DFT relaxed all but the 42 held atoms of the slab's 164 (W₈₄C₂₀H₅₀O₁₀), in a periodic cell of 12.94 by 12.94 Å at 118° (1.48 nm²) that is 27.5 Å high.", "dft": "Plane-wave PAW DFT, with a cutoff of 540 eV (around which the plane waves fade out), a 2×2 mesh of k-points shifted from Γ by 0.5 and 0.5 of a step, Gaussian smearing of 0.2 eV and a dipole correction. Each gas is one molecule in a box, at the same cutoff. Structures were converged on r²SCAN+rVV10's own forces, to 0.03 eV/Å unless a doubt says otherwise, by our optimiser, in which a learned potential only chooses the next point. Each energy is then a single point with a search for lower electronic states, magnetic ones included. The values in optB88-vdW, rev-vdW-DF2 and RPBE are such single points on r²SCAN+rVV10's structures, and not those methods' own minima or saddles. RPBE has no dispersion term, so can put a state that dispersion binds, as it does a large adsorbed molecule, far too high.", "search_for_poses": "The bound state is the lowest unreacted one that the searches for reactions met, so only places near the reacting sites were tried.", "search_for_reactions": "The sorts of reaction were chosen by rule, from the molecule's groups and the face's sites. Each was searched with the potential PET-MAD (PET-MAD-S 1.6, learned from r²SCAN without spin), with D3(BJ) added, from many docked starts at a few sites of each kind, by climbing from half-made bonds and by driving them. DFT followed the likeliest paths of the likeliest sorts, going by their tops and by how firmly their products are held. A product is its own path's, and a lower one may lie at another site. A saddle has a negative curvature in DFT, and was followed down on both sides. No barrier was searched for between the gas, the bound state and a path's own start. A lower path, or another reaction altogether, may exist.", "warnings": "The optimiser's points go through the program's interface for dynamics, which can warn of a trajectory's energy whenever the search jumps to an unrelated structure. A real change of electronic state at a given structure shows against its single point, and is then listed as a doubt.", "states": "All of these are r²SCAN+rVV10's, unless a key names another method. An atom's number is its place in the cell, and a bonded neighbour is any atom within about 1.3 times the sum of the covalent radii, which at a saddle can be a mere contact. Energies count from the surface before the step, with any arriving gas far away. An imaginary wavenumber is from DFT's curvature along a direction that the optimiser's model gave, so its size is a lower limit. Where a molecule has no bound empty level, its LUMO is a state of its box. The dipole is the whole cell's, and is positive where its positive end is on top. Lists of vibrations hold the other atoms still, and so can give a smaller imaginary one. Positions are those of the molecule and the atoms that hold it, with the vacuum along +z."}, "known_errors": ["This method's transition states missed our check against measurements: r²SCAN+rVV10 put 18 of 19, mostly of small molecules on silicon and metals, lower against the gas than experiments do, and was off by 0.38 eV on average (76% of their mean size, or 3.7 decades in a rate at 250 °C), and rev-vdW-DF2 by 0.30 eV (59%). A second check judged r²SCAN+rVV10's mean errors by pass marks that we fixed beforehand. Its measurements are mostly of small molecules, and its desorptions mostly of weakly bound ones, near 200 K. The 55 free-energy barriers to desorption from metals were 22% off, mostly too high, which passes, but is no better than guessing one value for all (rev-vdW-DF2 was 30% off, mostly too low, and misses). Without Au and Ag r²SCAN+rVV10's error is 32%, which would miss. The 31 on bare oxides and graphite were 18% off, which passes (rev-vdW-DF2 was 29% off, and misses). The 20 prefactors of desorption were 1.5 decades off, mostly too high, which only just passes, but is no better than guessing one value for all. The 16 free-energy barriers to a first reaction on metals were 26% off, mostly too low, which misses (rev-vdW-DF2 was 26% off, mostly too low, and misses). The 14 free-energy barriers to a layer's decomposition on metals were 51% off, mostly too high, which misses, and is no better than guessing one value for all (rev-vdW-DF2 was 50% off, and misses). The worst was four times too high, in a perfect layer that left its fragments no free site, and 3 more layers gave no value. The 10 chances that a precursor reacts at a collision were 4.2 decades off, too high in 8, which misses, and is no better than guessing one value for all (rev-vdW-DF2 was 4.0 decades off, too high in 8, and misses). About half of those references are our estimates from the dose that saturates a face, whereas the calculation is for its best site. The 12 chances that H₂ or CH₄ reacts at a collision with a metal were 1.6 decades off, too high in 12, which passes (rev-vdW-DF2 was 1.0 decades off, too high in 10, and passes). The 43 full layers' densities were 27% off, which misses. On metals the outcome was right for 42 of 43 molecules that react on heating, and 18 of 27 that leave whole, which misses. Another 5 of its slowest cases hadn't ended. No rate was checked for a precursor of Mo, Ru or Hf, on a native oxide, or for any precursor on a layer.", "Outside the rates, energies are electronic ones, extrapolated to no smearing, with no zero-point, thermal or entropy terms and no spin–orbit coupling. They hold for this slab and coverage, and the slab's size wasn't varied for this case.", "The layer is one small, perfect patch, and its neighbours' rearranging adds noise to every energy. A molecule beside a gap, a step or an earlier loss may go much sooner. One that has made further bonds to the face or to its neighbours, which this layer leaves out, may go much later.", "These are calculated steps on ideal slabs, and no forecast of whether or where a film grows, even where the methods agree. A rule that we built on such steps called 22 of 50 published cases of selective deposition rightly (44%), where always saying “no selectivity” gets 25."], "doubts": ["Some of these results are doubtful; see the notes after them."], "reactions": [{"sort": "the group's replacement by the co-reactant", "equation": "C₂H₅O* + H₂ → EtOH + H*", "reacting_bonds": {"where_the_path's_search_began": "at a W atom bonded to one O and ten W, for the third molecule that was tried", "bonds_to_form": ["H166–O119"], "bonds_to_break": ["H165–H166"], "pairs_that_the_search_drew_together": ["H165–W73"], "bonds_free_to_break_or_stay": ["O119–W73", "O119–W74"]}, "outcome": "Three saddles were found on the path. The product has a lower form, which a learned potential found and DFT relaxed, and the way to it wasn't calculated.", "doubts": ["Some of these results are doubtful; see the notes after them."], "values": [{"quantity": "energy of the highest saddle, from the reactants apart", "eV": {"r²SCAN+rVV10": 0.42, "optB88-vdW": 0.49, "rev-vdW-DF2": 0.43, "RPBE": 0.63}, "agreement": "The slab's 3 methods with dispersion agree on the sign, and span 0.07 eV, or 17% of r²SCAN+rVV10's value. RPBE, without dispersion, has the same sign as r²SCAN+rVV10."}, {"quantity": "largest rise to a saddle on the path itself, between the two states that give it in r²SCAN+rVV10", "definition": "The energy of saddle 3 less that of intermediate 1. It's the path's largest rise from a minimum to a later saddle.", "eV": {"r²SCAN+rVV10": 1.71, "optB88-vdW": 1.63, "rev-vdW-DF2": 1.57, "RPBE": 1.48}, "agreement": "The slab's 3 methods with dispersion span 0.14 eV, or 8% of r²SCAN+rVV10's value."}, {"quantity": "reaction energy with all the products on the surface, from the reactants apart", "eV": {"r²SCAN+rVV10": 0.06, "optB88-vdW": 0.25, "rev-vdW-DF2": 0.18, "RPBE": 0.22}, "agreement": "The slab's 3 methods with dispersion agree on the sign, and span 0.19 eV, about a value near zero. RPBE, without dispersion, has the same sign as r²SCAN+rVV10."}, {"quantity": "reaction energy with the by-product in the gas, from the reactants apart", "eV": {"r²SCAN+rVV10": 0.49, "optB88-vdW": 0.67, "rev-vdW-DF2": 0.49, "RPBE": -0.66}, "agreement": "The slab's 3 methods with dispersion agree on the sign, and span 0.18 eV, or 37% of r²SCAN+rVV10's value. RPBE, without dispersion, has the opposite sign to r²SCAN+rVV10."}, {"quantity": "the same, with the product in its settled form", "eV": {"r²SCAN+rVV10": 0.35, "optB88-vdW": 0.55, "rev-vdW-DF2": 0.37, "RPBE": -0.81}, "agreement": "The slab's 3 methods with dispersion agree on the sign, and span 0.20 eV, or 57% of r²SCAN+rVV10's value. RPBE, without dispersion, has the opposite sign to r²SCAN+rVV10."}, {"quantity": "desorption energy of the by-product, which includes the surface's relaxation afterwards, with no barrier searched for", "eV": {"r²SCAN+rVV10": 0.43, "optB88-vdW": 0.43, "rev-vdW-DF2": 0.32, "RPBE": -0.88}, "agreement": "The slab's 3 methods with dispersion agree on the sign, and span 0.11 eV, or 26% of r²SCAN+rVV10's value. RPBE, without dispersion, has the opposite sign to r²SCAN+rVV10."}], "notes": ["Where two minima follow each other on the path, the saddle between them wasn't located. They can differ in conformation or in bonding."], "states": [{"state": "the path's start", "is": "a minimum", "energy_eV": 0.04, "lengths_Å": {"H166–O119": 5.15, "H165–H166": 0.74, "H165–W73": 6.87, "O119–W73": 3.4, "O119–W74": 1.95}, "bonded_neighbours_Å": {"W73": "10 W at 2.64 to 3.16", "W74": "O119 1.95, 10 W at 2.68 to 3.28", "O119": "C118 1.40, W74 1.95", "H165": "H166 0.74", "H166": "H165 0.74"}, "bader_charges_e": {"W73": -0.01, "W74": 0.5, "O119": -1.16, "H165": 0.0, "H166": 0.0, "sum over the atoms from the gas": 0.0}, "work_function_eV": 2.81, "dipole_e_Å": 1.84}, {"state": "saddle 1", "is": "a saddle", "energy_eV": 0.42, "lengths_Å": {"H166–O119": 2.86, "H165–H166": 0.75, "H165–W73": 3.13, "O119–W73": 3.56, "O119–W74": 1.93}, "angles_deg": {"H165–H166–O119": 68, "W73–O119–H166": 46, "W74–O119–H166": 96}, "imaginary_wavenumber_per_cm": 265, "bonded_neighbours_Å": {"W73": "10 W at 2.65 to 3.14", "W74": "O119 1.93, 10 W at 2.68 to 3.28", "O119": "C118 1.41, W74 1.93", "H165": "H166 0.75", "H166": "H165 0.75"}, "bader_charges_e": {"W73": 0.0, "W74": 0.51, "O119": -1.15, "H165": 0.0, "H166": -0.03}, "work_function_eV": 2.82, "dipole_e_Å": 1.83}, {"state": "intermediate 1", "is": "a minimum", "energy_eV": -1.42, "lengths_Å": {"H166–O119": 3.5, "H165–H166": 3.44, "H165–W73": 2.08, "O119–W73": 3.41, "O119–W74": 1.95}, "bonded_neighbours_Å": {"W73": "H166 2.03, H165 2.08, 10 W at 2.65 to 3.18", "W74": "O119 1.95, 10 W at 2.67 to 3.30", "O119": "C118 1.41, W74 1.95", "H165": "W68 1.89, W69 2.04, W73 2.08", "H166": "W77 1.91, W76 2.01, W73 2.03"}, "bader_charges_e": {"W73": 0.24, "W74": 0.52, "O119": -1.16, "H165": -0.47, "H166": -0.49}, "work_function_eV": 2.82, "dipole_e_Å": 1.83, "other_bonds_since_the_reactants": "W68–H165, W69–H165, W73–H166, W76–H166 and W77–H166 formed"}, {"state": "intermediate 2", "is": "a minimum", "energy_eV": -1.31, "lengths_Å": {"H166–O119": 3.56, "H165–H166": 3.38, "H165–W73": 2.05, "O119–W73": 3.49, "O119–W74": 1.92}, "other_bonds_since_the_reactants": "W68–H165, W69–H165, W73–H166, W76–H166 and W77–H166 formed"}, {"state": "saddle 2", "is": "a saddle", "energy_eV": 0.03, "lengths_Å": {"H166–O119": 2.68, "H165–H166": 0.95, "H165–W73": 1.8, "O119–W73": 3.55, "O119–W74": 1.92}, "angles_deg": {"H165–H166–O119": 157, "W73–O119–H166": 30, "W74–O119–H166": 81}, "imaginary_wavenumber_per_cm": 338, "bonded_neighbours_Å": {"W73": "H165 1.80, H166 1.81, 10 W at 2.69 to 3.18", "W74": "O119 1.92, 10 W at 2.68 to 3.28", "O119": "C118 1.40, W74 1.92", "H165": "H166 0.95, W73 1.80", "H166": "H165 0.95, W73 1.81"}, "bader_charges_e": {"W73": 0.16, "W74": 0.54, "O119": -1.16, "H165": -0.12, "H166": -0.14}, "work_function_eV": 2.76, "dipole_e_Å": 1.88}, {"state": "intermediate 3", "is": "a minimum", "energy_eV": -1.2, "lengths_Å": {"H166–O119": 3.13, "H165–H166": 3.06, "H165–W73": 1.93, "O119–W73": 3.5, "O119–W74": 1.92}, "other_bonds_since_the_reactants": "W68–H166, W69–H166, W72–H165, W73–H166 and W76–H165 formed"}, {"state": "intermediate 4", "is": "a minimum", "energy_eV": -1.0, "lengths_Å": {"H166–O119": 2.68, "H165–H166": 2.12, "H165–W73": 1.95, "O119–W73": 3.51, "O119–W74": 1.91}, "other_bonds_since_the_reactants": "W72–H165, W73–H166, W76–H165 and W77–H166 formed"}, {"state": "saddle 3", "is": "a saddle", "energy_eV": 0.29, "lengths_Å": {"H166–O119": 1.26, "H165–H166": 2.82, "H165–W73": 1.93, "O119–W73": 3.08, "O119–W74": 2.24}, "angles_deg": {"H165–H166–O119": 135, "W73–O119–H166": 34, "W74–O119–H166": 69}, "imaginary_wavenumber_per_cm": 1238, "bonded_neighbours_Å": {"W73": "H165 1.93, H166 2.14, 10 W at 2.65 to 3.17", "W74": "H166 2.14, O119 2.24, 10 W at 2.67 to 3.20", "O119": "C118 1.41, W74 2.24", "H165": "W72 1.92, W73 1.93, W76 2.02", "H166": "W74 2.14, W73 2.14"}, "bader_charges_e": {"W73": 0.19, "W74": 0.31, "O119": -1.14, "H165": -0.49, "H166": 0.08}, "work_function_eV": 2.85, "dipole_e_Å": 1.8, "other_bonds_since_the_reactants": "W72–H165 and W76–H165 formed"}, {"state": "the path's end", "is": "a minimum", "energy_eV": 0.06, "lengths_Å": {"H166–O119": 0.99, "H165–H166": 3.05, "H165–W73": 1.93, "O119–W73": 3.33, "O119–W74": 2.37}, "bonded_neighbours_Å": {"W73": "H165 1.93, 10 W at 2.64 to 3.17", "W74": "O119 2.37, 10 W at 2.68 to 3.19", "O119": "H166 0.99, C118 1.44, W74 2.37", "H165": "W72 1.92, W73 1.93, W76 2.02", "H166": "O119 0.99"}, "bader_charges_e": {"W73": 0.05, "W74": 0.19, "O119": -1.17, "H165": -0.5, "H166": 0.53}, "work_function_eV": 2.71, "dipole_e_Å": 1.92, "other_bonds_since_the_reactants": "W72–H165 and W76–H165 formed"}, {"state": "the surface after the step", "is": "a minimum", "lengths_Å": {"H165–W73": 1.94}, "bonded_neighbours_Å": {"W73": "H165 1.94, 10 W at 2.64 to 3.19", "W74": "10 W at 2.64 to 3.15", "H165": "W72 1.93, W73 1.94, W76 2.02"}, "bader_charges_e": {"W73": 0.1, "W74": -0.06, "H165": -0.5}, "work_function_eV": 2.88, "dipole_e_Å": 1.78, "other_bonds_since_the_reactants": "W72–H165 and W76–H165 formed"}, {"state": "the leaving gas", "is": "a molecule of C₂H₆O", "lengths_Å": {"H166–O119": 0.96}, "bonded_neighbours_Å": {"O119": "H166 0.96, C118 1.43", "H166": "O119 0.96"}, "bader_charges_e": {"O119": -1.11, "H166": 0.56}, "homo_lumo_gap_eV": {"r²SCAN+rVV10": 6.35}}, {"state": "the settled product", "bonded_neighbours_Å": {"W73": "H165 2.03, 10 W at 2.61 to 3.16", "W74": "10 W at 2.63 to 3.15", "H165": "W77 1.91, W73 2.03, W76 2.03"}, "bader_charges_e": {"W73": 0.1, "W74": -0.04, "H165": -0.51}, "work_function_eV": 2.87, "dipole_e_Å": 1.79}], "vibrations_at_its_top": {"method": "r²SCAN+rVV10, harmonic, with imaginary wavenumbers written as negative", "moving_atoms": "C2H7O", "zero_point_energy_less_the_reactants_eV": 0.09, "wavenumbers_per_cm": [4250, 3093, 3084, 3053, 3010, 2962, 1488, 1474, 1468, 1384, 1367, 1287, 1148, 1103, 1062, 909, 791, 584, 556, 381, 298, 292, 265, 253, 230, 195, 165, 114, 95, -294]}, "positions_Å": {"saddle 1": "W73 7.54 3.28 12.59; W74 7.35 6.02 12.88; C117 8.03 5.80 17.14; C118 8.53 5.75 15.71; O119 7.50 6.06 14.81; H120 7.21 5.09 17.30; H121 7.67 6.80 17.40; H122 8.84 5.54 17.83; H123 9.35 6.46 15.57; H124 8.93 4.76 15.48; H165 7.09 3.56 15.68; H166 7.53 3.22 15.18", "the surface after the step": "W72 7.70 0.53 12.51; W73 7.52 3.31 12.62; W74 7.33 6.04 12.60; W76 10.24 1.65 12.73; H165 8.44 1.92 13.62"}, "notes_on_the_results": {"doubts": ["One of the potential's lowest adsorbed complexes reacted as DFT relaxed it, by this step or another, so there may be a way with no barrier.", "At saddle 1 none of the step's own bonds is clearly forming or breaking: each is either well beyond a bond's length or little changed by the unstable mode, in which H165 moves most. So it's either a very loose saddle or that of another motion on the way, such as a group's turning. Values that rest on it are this path's, and a better path may lie lower."]}}], "rates": {"about": "Rates are by transition-state theory, from each named method's energies on r²SCAN+rVV10's structures, with a value for each temperature. The spread is the range of the methods' logarithms. rev-vdW-DF2 and optB88-vdW are close kin, so their agreement shows little. Gases are ideal, with their translation, rigid rotation, symmetry number and spin. Calculated vibrations are r²SCAN+rVV10's harmonic ones, of the whole molecule and of the surface's light atoms that it engages. A small imaginary one counts as real, and any under 50 cm⁻¹ is raised to that. Every site is taken to cover 0.2 nm², to match the calculated one, to ignore its neighbours and to trap each molecule that strikes it while it's empty. Desorption follows from that by detailed balance. “At once” marks a constant over kT/h, about 10¹³ s⁻¹, where this theory fails and no spread is given. A reaction's rate is how fast an unreacted site is converted for good, if that were its only reaction. A layer's group that leaves as a molecule counts as lost only once it's in the gas. The rate includes the wait for a molecule, so it can't exceed the collisions, and methods that all reach that limit may still differ on the barrier. Tunnelling, other conformers and a weakly bound molecule's free gliding are left out, so the spread isn't the whole error. These are single steps on an ideal face, and not rates of growth.", "celsius": [150, 250, 350, 450], "gas_pressure_Pa": 10, "log10_collisions_with_a_site_per_second": [5.3, 5.2, 5.2, 5.1], "reactions": [{"equation": "C₂H₅O* + H₂ → EtOH + H*", "note": "Its path passes through a minimum at -1.42 eV in r²SCAN+rVV10, and its rate includes the wait there, with another state's vibrations standing in for that minimum's.", "vibrations": "calculated", "log10_reverse_rate_constant_per_second": {"r²SCAN+rVV10": [10.0, 10.7, 11.2, 11.5], "rev-vdW-DF2": [11.2, 11.7, 12.0, 12.2], "optB88-vdW": [11.3, 11.8, 12.1, 12.3], "spread": [1.3, 1.1, 0.9, 0.8]}, "desorption_of_its_by_product": {"log10_rate_constant_per_second": {"r²SCAN+rVV10": [12.9, "at once", "at once", "at once"], "rev-vdW-DF2": ["at once", "at once", "at once", "at once"], "optB88-vdW": [12.9, "at once", "at once", "at once"]}}, "log10_chance_that_a_colliding_molecule_reacts_before_it_leaves": {"r²SCAN+rVV10": [-7.5, -6.4, -5.6, -4.9], "rev-vdW-DF2": [-7.7, -6.5, -5.6, -5.0], "optB88-vdW": [-8.4, -7.0, -6.1, -5.4], "spread": [0.9, 0.6, 0.5, 0.5]}, "log10_rate_per_site_per_second": {"r²SCAN+rVV10": [-7.4, -3.5, -0.9, 0.2], "rev-vdW-DF2": [-5.8, -2.2, -0.5, 0.1], "optB88-vdW": [-6.4, -2.7, -1.0, -0.3], "spread": [1.6, 1.3, 0.5, 0.5]}}]}, "notes_on_the_results": {"doubts": ["The layer is crowded, in that its weakest molecule gains 1.1 eV less than a lone one in r²SCAN+rVV10. Any one molecule's loss can relieve that, so a fast loss may only thin the layer.", "No bound state of the whole molecule was found."]}, "run_times": ["r²SCAN+rVV10 relaxation, with the learned potential PET-MAD choosing the steps, 6 runs (157 to 166 atoms): 259 to 740 s each on 16 vCPUs (AMD EPYC, Intel Xeon).", "r²SCAN+rVV10 single point, with a search for lower electronic states, 15 runs (157 to 166 atoms): 840 to 3,175 s each on 16 vCPUs (AMD EPYC, Intel Xeon).", "r²SCAN+rVV10 relaxation of a molecule in the DFT code, with the learned potential PET-MAD choosing the steps, 2 runs (2 to 9 atoms): 13 to 79 s each on 8 vCPUs (AMD EPYC, Intel Xeon).", "r²SCAN+rVV10 single point of a molecule in the DFT code, with a search for lower electronic states, 2 runs (2 to 9 atoms): 18 to 63 s each on 8 vCPUs (AMD EPYC, Intel Xeon).", "search for the step's paths with the learned potential PET-MAD and D3(BJ) (166 atoms): 6,370 s on 32 vCPUs (AMD EPYC).", "r²SCAN+rVV10 search for saddles and their ends in the DFT code, with the learned potential PET-MAD choosing the steps (166 atoms): 5,830 s on 16 vCPUs (AMD EPYC).", "r²SCAN+rVV10 search for saddles and their ends in the DFT code, with the learned potential PET-MAD choosing the steps, 2 runs (166 atoms): 260 to 770 s each on one H100.", "anneals by molecular dynamics, and relaxations with a learned potential, and not DFT (157 atoms): 30 s on one shared H100.", "rev-vdW-DF2 single point, with a search for lower electronic states, 2 runs (157 to 164 atoms): 518 to 850 s each on 16 vCPUs (AMD EPYC, Intel Xeon).", "optB88-vdW single point, with a search for lower electronic states, 2 runs (157 to 164 atoms): 494 to 582 s each on 16 vCPUs (AMD EPYC).", "RPBE single point, with a search for lower electronic states, 2 runs (157 to 164 atoms): 483 to 528 s each on 16 vCPUs (AMD EPYC).", "rev-vdW-DF2 single point of a molecule in the DFT code, with a search for lower electronic states, 2 runs (2 to 9 atoms): 10 to 50 s each on 8 vCPUs (AMD EPYC).", "optB88-vdW single point of a molecule in the DFT code, with a search for lower electronic states, 2 runs (2 to 9 atoms): 10 to 51 s each on 8 vCPUs (AMD EPYC).", "RPBE single point of a molecule in the DFT code, with a search for lower electronic states, 2 runs (2 to 9 atoms): 6 to 31 s each on 8 vCPUs (AMD EPYC).", "rev-vdW-DF2 single points on 7 structures in the DFT code, with a search for lower electronic states (166 atoms): 3,620 s on 16 vCPUs (AMD EPYC).", "optB88-vdW single points on 7 structures in the DFT code, with a search for lower electronic states (166 atoms): 6,627 s on 16 vCPUs (AMD EPYC).", "RPBE single points on 7 structures in the DFT code, with a search for lower electronic states (166 atoms): 9,330 s on 16 vCPUs (Intel Xeon).", "r²SCAN+rVV10 force constants by finite differences in the DFT code, 4 runs (157 to 166 atoms): 293 to 6,169 s each on 16 vCPUs (AMD EPYC, Intel Xeon).", "r²SCAN+rVV10 force constants by finite differences in the DFT code, 2 runs (2 to 9 atoms): 25 to 345 s each on 8 vCPUs (AMD EPYC, Intel Xeon)."]}